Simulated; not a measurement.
{"formula": "AgSnTe3", "space_group": "C2/m", "property": "Bader charges", "method": {"name": "r²SCAN+rVV10, with Bader's analysis of the density", "program": "our DFT code", "known_error": "In our tests on over 100 crystals, our DFT code's and VASP's mean charges of an element differed by 0.01 e in the median, and by about 0.3 e at most, in perchlorates, where our DFT code's match a calculation with all the electrons."}, "notes": ["Sites are numbered by element in the order of the structure's list, and are given only where an element's atoms differ by 0.05 e or more.", "A Bader charge is not an oxidation state: in a salt it's usually smaller, and in an alloy it also counts how the atoms share the space.", "Our own script averages the atoms' charges, and gives any maximum of the density on a bond between two like atoms of a non-metal or metalloid to those atoms.", "Electrons between the atoms, as in an electride, count as an atom's unless the density has a maximum there.", "The values leave out spin–orbit coupling.", "The remaining notes are on the crystal's structure and ground state.", "r²SCAN+rVV10 puts Cu's and Ag's filled d levels too high, so such a compound's gap is typically 0.6 to 1.1 eV too narrow, and can close."], "structure": {"cell": {"a": 19.724, "b": 4.407, "c": 7.307, "beta": 94.06}, "sites": [["Ag", "4i", 0.2173, 0, 0.4151], ["Sn", "4i", 0.3944, 0, 0.1507], ["Te", "4i", 0.0002, 0, 0.8087], ["Te", "4i", 0.1988, 0, 0.0228], ["Te", "4i", 0.3641, 0, 0.5199]], "relaxed_in": "r²SCAN+rVV10", "starting_structure": "a calculated one from the Alexandria database"}, "values": {"mean_charges_e": {"Ag": 0.13, "Sn": 0.66, "Te": -0.26}, "charges_of_unlike_sites_e": {"Te1": -0.22, "Te2": -0.19, "Te3": -0.38}, "mean_basin_volumes_Å3": {"Ag": 21.3, "Sn": 25.7, "Te": 37.1}}, "ground_state": {"method": "r²SCAN+rVV10", "program": "our DFT code", "energy_above_hull_meV_per_atom": 93, "magnetic_order": "none"}, "run_times": {"this_property": ["Our DFT code, r²SCAN+rVV10 single point with Bader charges (10 atoms, 288 k-points): 11 s on 16 vCPUs (AMD EPYC)."]}}